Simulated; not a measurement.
{"film": "amorphous InGaZnO₄ (cooled at 3 K/ps)", "defect": "an oxygen vacancy", "method": "Plane-wave PAW DFT in VASP 6.6.1, with the potentials In_d, Ga_d_GW, Zn, O and H, at 450 eV, in a periodic amorphous cell of about 72 metal atoms, made self-consistent at the one k-point (¼, ¼, ¼). Each run begins with a rough one in PBEsol, which in a charged cell gives a BRMIX warning, as it starts from neutral atoms. Every run is a single point at a structure that r²SCAN relaxed in our DFT code, in a cell that a learned potential had quenched. A defect's structure is a minimum from a search about one site. It needn't be the lowest there, nor its charge the stable one. The cell has one defect for about 100 O, and a uniform background cancels any charge. Its O are matched to the perfect film's by the least movement, which also names any vacant site, and a distance from the defect is from the nearest of that site and its H. r²SCAN and LAK are meta-GGAs, and HSE06 is a screened hybrid. A shift is a core electron's binding energy, as XPS sees it, less its element's mean in the perfect cell. An initial-state shift has no hole, and is that of the depth of r²SCAN's 1s level, for the metals too. A shift with the hole comes from the cost in total energy of taking an electron from one atom's O 1s, In 3d, Ga 2p or Zn 2p shell and out of the cell, while the valence electrons relax, without spin, and the atoms and the other core electrons are held. That cost less the 1s level's depth is set against its mean over eight O, or two atoms of that metal, drawn at random from the perfect cell, and the difference is added to the initial-state shift. A defect's cell is aligned with the perfect one on the levels of the half of the atoms that lie furthest from the defect. The atoms described are any hydroxyl's O, the nearest metal to any H on metal and, where electrons are trapped, the nearby metal or pair of metals whose spheres gain most s electrons in r²SCAN. Beside an H, those must also match the metals that hold the electrons in our DFT code. If that leaves no O or no metal, the most changed one is added, which is that within 4 Å whose 1s level the defect moves most, up or down. In, Ga and Zn count as bonded to O within 2.65, 2.35 and 2.5 Å, and to H within 2.45, 2.2 and 2.25, and H to O within 1.3.", "film's_making": "The film is modelled by 8 cubic, periodic and stoichiometric cells of 168 atoms, with no surface and no hydrogen of their own. A learned potential cooled each from a melt, at 3 K/ps from 1,900 to 700 K, at no pressure. r²SCAN relaxed the cells to zero pressure, though a cube keeps a shear stress of about 1 GPa, and aged them: it put a vacancy (neutral, and +2) or a proton at each O, or a hydride beside each metal atom, relaxed, undid that and relaxed again, and kept any form that was over 0.04 eV lower with no O–O or metal–metal bond. A wider search can still find lower ones. A sputtered or ALD film isn't made so, and its structure may differ.", "known_errors": "An initial-state shift can have the wrong sign beside a defect: in our first 450 or so defects, r²SCAN's hole added 0.4 to 1.0 eV at a hydroxyl, and took 0.3 to 1.0 eV from a metal with trapped electrons, 0.2 ± 0.1 from a hydride's metal and 0.1 ± 0.2 from an O beside a vacancy. Beside a charged defect that was alone, with no free carriers, the shifts would be roughly 0.2 eV higher for each positive charge and lower for each negative one, which can be 100% of them, and that isn't added. The few drawn atoms leave the zero of the shifts with a hole unsure by about 0.04 eV, or 8% of a shift of 0.5 eV. In five defects' cells, a cutoff of 600 eV or four k-points moved r²SCAN's shifts by at most 0.01 eV, or 2% of their mean size. Between gases, such shifts were within about 5% of those of PySCF with all electrons, though each metal had only two or three gases. No larger cell was tried, and no second code has repeated a film.", "lab_check": "Against hydroxyls' measured O 1s shifts in eight crystalline hydroxides and oxyhydroxides, r²SCAN's were 14% (0.16 eV) off on average, mostly too small, which passes our bar of 25%. LAK's and HSE06's were 12% off. In amorphous InGaZnO₄, ZnGa₂O₄ and ZnAl₂O₄, seven separations of O 1s from a metal's line, less the same in that metal's own oxide, were 92% (0.23 eV) off in r²SCAN, which misses that bar, though the sources themselves scatter by 0.1 to 0.3 eV. The shifts of metal–metal bonds in GaSe and InSe had the right sign and were 33% too small, but are too few for a test. No shift at a vacancy or a hydride was checked.", "series": "XPS shifts: oxygen vacancies in amorphous InGaZnO₄ (cooled at 3 K/ps)", "cell": {"name": "cell 4, site 151", "atoms_with_no_defect": "In24 Ga24 Zn24 O96", "side_Å": 12.76, "film's_density_g/cm³": 5.88}, "charge": "0", "metals_about_the_vacant_site_in_the_perfect_film": "Ga2Zn", "atoms_within_4_Å_of_the_defect_or_described_below,_by_their_numbers_in_this_cell,_xyz_in_Å": "the vacant site: 0.00 0.00 0.00; Zn 60: 0.39 -0.59 1.19; Ga 45: 1.03 -0.16 -1.22; O 111: 0.77 1.41 1.50; Ga 41: -0.80 2.26 1.03; O 90: 0.58 1.30 -2.48; O 139: -2.22 -0.08 -1.92; O 76: -0.99 -0.19 2.76; O 118: 2.32 -0.92 1.71; O 117: -2.72 -1.45 0.67; O 103: 1.41 -1.57 -2.38; O 80: -2.52 1.74 0.87; Ga 27: -2.46 -1.73 -1.16; O 154: 3.04 0.40 -1.06; Zn 64: -2.83 0.09 2.00; O 163: -0.12 3.57 0.00; Ga 26: 0.12 1.27 3.37; Zn 57: -1.02 0.38 -3.45; O 159: -1.22 -3.20 -1.19; Ga 28: 0.25 3.15 -1.79; Zn 63: 3.50 0.40 0.90; O 129: -0.13 -2.82 2.48; Zn 48: 1.86 3.20 0.73; In 8: -3.15 1.71 -1.24; O 141: -1.57 2.82 -2.19; Zn 58: 2.58 -2.76 1.14", "atoms": [{"line": "O 1s of atom 129", "is": "the most changed O within 4 Å", "neighbours_(and_how_many_O_each_metal_has)": "In at 2.16 Å (6 O), In at 2.18 Å (6 O), In at 2.19 Å (6 O)", "from_the_defect_Å": 3.76, "in_the_perfect_film": "Zn at 1.97 Å (4 O), In at 2.23 Å (6 O), In at 2.26 Å (6 O), In at 2.27 Å (6 O)", "moved_from_there_Å": 0.08, "initial-state_shift_in_r²SCAN_eV": -0.3, "of_which_the_change_from_the_perfect_film_eV": -0.46, "shift_with_the_hole_eV": {"r²SCAN": -0.78, "LAK": -0.78, "HSE06": -0.78}}, {"line": "Ga 2p of atom 45", "is": "a metal with a share of the trapped electrons", "neighbours": "O at 1.86, 1.98 and 2.09 Å; nearest metal Zn at 2.53 Å", "from_the_defect_Å": 1.61, "in_the_perfect_film": "O at 1.80, 1.84, 1.87 and 1.93 Å; nearest metal Zn at 3.01 Å", "moved_from_there_Å": 0.31, "s_electrons_gained_in_r²SCAN": 0.14, "initial-state_shift_in_r²SCAN_eV": 0.04, "of_which_the_change_from_the_perfect_film_eV": -0.14, "shift_with_the_hole_eV": {"r²SCAN": -0.46, "LAK": -0.49, "HSE06": -0.53}}], "other_atoms_within_4_Å": {"columns": "the atom (and its neighbours), its distance from the defect in Å, its initial-state shift in r²SCAN, and the change in that from the perfect film, in eV", "rows": ["Zn 60 (3 O, was 4 O) 1.38 0.48 0.10", "O 111 (Ga2Zn2, was Ga2Zn) 2.20 -0.30 -0.11", "Ga 41 (4 O) 2.61 0.12 -0.04", "O 90 (Ga2Zn2) 2.86 0.32 -0.07", "O 139 (InGaZn) 2.94 -0.41 -0.08", "O 76 (InGaZn2) 2.94 -0.06 -0.26", "O 118 (GaZn3) 3.03 -0.11 -0.42", "O 117 (Ga2Zn) 3.16 -0.12 -0.14", "O 103 (InGaZn2, was InGaZn) 3.18 -0.44 -0.08", "O 80 (In2GaZn) 3.18 0.31 -0.17", "Ga 27 (4 O) 3.22 -0.01 -0.01", "O 154 (Ga2Zn2) 3.24 0.49 -0.44", "Zn 64 (4 O) 3.46 0.08 -0.05", "O 163 (InGa2Zn) 3.58 0.20 0.21", "Ga 26 (5 O, was 4 O) 3.60 0.09 0.17", "Zn 57 (4 O) 3.62 -0.26 -0.10", "O 159 (In3Ga, was In2Ga) 3.62 0.38 0.33", "Ga 28 (5 O) 3.63 0.02 0.07", "Zn 63 (4 O) 3.64 -0.22 -0.21", "Zn 48 (5 O, was 4 O) 3.77 -0.43 -0.06", "In 8 (6 O) 3.79 -0.51 -0.26", "O 141 (In2Ga) 3.90 -0.66 -0.01", "Zn 58 (4 O) 3.95 0.06 -0.25"]}, "initial-state_shifts_in_r²SCAN_of_the_cell's_95_O": {"mean_change_from_the_perfect_film_of_the_13_within_4_Å_eV": -0.13, "greatest_eV": {"here": 0.79, "at_the_same_sites_in_the_perfect_film": 0.93}, "number_over_+0.8_eV": {"here": 0, "at_the_same_sites_in_the_perfect_film": 2}}, "mean_seconds_for_one_hole_on_16_vCPUs,_with_the_last_two_starting_from_r²SCAN's_orbitals": {"the start in PBEsol": 302, "r²SCAN": 464, "LAK": 512, "HSE06": 3060}, "run_times": ["r²SCAN ground state, with core levels and field gradients, in VASP, 2 runs (167 to 168 atoms): 707 to 926 s each on 16 vCPUs (AMD EPYC, Intel Xeon).", "single points with a core hole in r²SCAN, then LAK, then HSE06, in VASP, 2 runs (167 atoms): 3,769 to 4,911 s each on 16 vCPUs (AMD EPYC, Intel Xeon).", "LAK ground state, with core levels and field gradients, in VASP (167 atoms): 887 s on 16 vCPUs (AMD EPYC).", "HSE06 ground state, with core levels and field gradients, in VASP (167 atoms): 2,728 s on 16 vCPUs (Intel Xeon)."]}